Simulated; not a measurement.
{"formula": "Mn4CrF10", "space_group": "R-3m", "property": "altermagnetism and spin splitting", "method": {"name": "r²SCAN+U (U = 1.7 eV on Mn and 1 eV on Cr)", "program": "dft", "known_error": "Its classing of a given order agreed with a second analysis for all 137 antiferromagnets in our tests, so it is as sure as the calculated order and structure."}, "notes": ["These values belong to the calculated collinear order, which may well not be the real one, and another order would have others.", "The remaining notes are on the crystal's structure and ground state.", "In our tests on five chlorides and bromides, the gap in r²SCAN with a U was up to 1.5 eV too narrow. We have tested no fluoride, whose gap may be several eV too narrow.", "r²SCAN+U can choose the wrong magnetic order, or give one to a crystal that really has none."], "caution": "The crystal's structure or ground state is in some doubt; see the notes after the results.", "values": {"is_altermagnet": false, "largest_spin_moment_within_a_sphere_μB": 4.35}, "structure": {"cell": {"a": 3.746, "c": 42.846}, "sites": [["Mn", "6c", 0, 0, 0.2004], ["Mn", "6c", 0, 0, 0.3987], ["Cr", "3a", 0, 0, 0], ["F", "6c", 0, 0, 0.0479], ["F", "6c", 0, 0, 0.1495], ["F", "6c", 0, 0, 0.2514], ["F", "6c", 0, 0, 0.3496], ["F", "6c", 0, 0, 0.4496]], "relaxed_in": "r²SCAN+U (U = 1.7 eV on Mn and 1 eV on Cr)", "starting_structure": "a calculated one from the Alexandria database"}, "ground_state": {"method": "r²SCAN+U", "program": "dft", "energy_above_hull_meV_per_atom": 62, "magnetic_order": "antiferromagnetic"}, "notes_on_the_results": {"notes": ["In the calculated order, spins are opposed in 1/3 of the Cr–Mn2 pairs at 3.54 Å and in 1/3 of the Mn1–Mn1 pairs at 3.61 Å. An element's sites are numbered as they come in the structure. The real crystal's pattern can be another.", "It isn't an altermagnet, since a translation takes one spin's atoms to the other's, which makes the two spins' bands the same at every k-point. None of the orders that were searched is one.", "The remaining notes are on the crystal's structure and ground state.", "The lowest calculated mixture of competing phases rests on the fitted energy of Cr, with which that metal's compounds are usually off by 0.1 eV for each of its atoms, and seldom by over 0.3. Alloys and other metal-rich compounds of Cr are left out in r²SCAN+U, and one of them might lower the mixture.", "In its magnetic order, a distortion strains the crystal by up to 0.5% and shifts atoms by up to 0.01 Å, which is averaged out in the structure that is given."]}}